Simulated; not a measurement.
{"formula": "SrRh2As2", "space_group": "I4/mmm", "property": "surface energy and work function", "of": {"face": "(1 0 1)", "termination": "As, with Rh at 0.43 Å beneath it as cut"}, "method": {"name": "r²SCAN on a slab", "program": "our DFT code", "known_error": "In our r²SCAN tests, work functions were 0.2 eV too low on average and up to 0.7 (37 faces of 16 crystals), and five elements' mean surface energies within 21% of measurement; compounds' are untested."}, "notes": ["The surface stress is rough: in our test on one face of a metal, it went from 0.8 to 1.9 N/m with the mesh and the thickness.", "The cut breaks 15.4 Sr–As (3.31 Å), 7.7 Rh–As (2.45 Å) and 7.7 Rh–Rh (2.86 Å) bonds per nm², for the two new faces together.", "The slab is bare and stoichiometric. A learned potential (PET-OMat) chose its cut and starting positions, from which r²SCAN relaxed it. A reconstruction may have been missed, and no other thickness was tried.", "The remaining notes are on the crystal's structure and ground state.", "A real form can lie above another if it is made at high pressure or temperature. DFT can also misrank two forms, as r²SCAN puts rutile above anatase, and hcp Co above bcc."], "structure": {"cell": {"a": 4.044, "c": 12.202}, "sites": [["Sr", "2a", 0, 0, 0], ["Rh", "4d", 0, 0.5, 0.25], ["As", "4e", 0, 0, 0.3629]], "relaxed_in": "r²SCAN", "starting_structure": "a calculated one from the Materials Project", "slab": {"atoms": 20, "thickness_A": 15.4, "surface_cell": {"a": 4.04, "b": 6.74, "gamma": 107.5}}}, "values": {"surface_energy_J_per_m2": 0.87, "work_function_eV": 4.25, "tensile_surface_stress_averaged_over_directions_N_per_m": 1.0, "outer_atoms_move_out_from_slab_middle_A": {"As": 0.03}}, "ground_state": {"method": "r²SCAN", "program": "our DFT code", "energy_above_hull_meV_per_atom": 8, "magnetic_order": "none"}, "repeats": [{"of": "a slab", "report": ["VASP repeated this slab, with its atoms where our DFT code left them. Its figures, with our DFT code's in brackets, are: surface energy 0.87 J/m² (0.87 J/m²); surface stress 1.0 N/m (1.0 N/m); work function 4.25 eV (4.25 eV).", "Its runs were for 2 slabs together."]}], "notes_on_the_results": {"notes": ["The remaining notes are on the crystal's structure and ground state.", "The crystal lies 8 meV per atom above another structure of this formula, one from our own calculations in space group P2_1/c."]}, "run_times": {"this_property": ["The learned potential PET-OMat, first guess at the structure, which DFT may not use (5 atoms): 8 s on 4 vCPUs (AMD EPYC).", "The learned potential PET-OMat, screening and relaxations of candidate slabs, 3 runs (at most 112 atoms): from 31 s (1 face) to 1.9 min (12 faces) on 16 vCPUs (AMD EPYC), summing to 3.0 min.", "Our DFT code, r²SCAN relaxation in a fixed cell, 5 runs (cell with vacuum): from 14 s (15 atoms, 81 k-points, 4 steps) to 49 s (25 atoms, 45 k-points, 6 steps) on 16 vCPUs (AMD EPYC), summing to 3.2 min.", "Our DFT code, r²SCAN single point, 4 runs: from 35 s (5 atoms, 2,156 k-points) to 58 s (5 atoms, 2,254 k-points) on 4 vCPUs (AMD EPYC), summing to 3.1 min.", "Our DFT code, r²SCAN single point, 6 runs: from 21 s (10 atoms, 1,100 k-points) to 63 s (25 atoms, 98 k-points, cell with vacuum) on 16 vCPUs (AMD EPYC), summing to 4.2 min.", "Together these used 3.0 vCPU-hours.", "These runs were for 5 cuts of its faces together."]}}